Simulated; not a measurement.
{"material": "amorphous C₆₁B₁₉H₁₂N₈ at 2.647 g/cm³", "nominal_atomic_percent": {"B": 19.0, "C": 61.0, "H": 12.0, "N": 8.0}, "how_its_cells_were_made": "Learned potentials (NEPs) cooled 6 melts of about 109 atoms (starting temperature 4000 K) at 8.8 to 140 K/ps, at the stated density. Of several coolings of each, the amorphous one of lowest energy was annealed by the learned potential PET-MAD. The amorphous ones were 5 from NEP89. VASP, in r²SCAN+rVV10 without spin, then relaxed each glass's atoms at 0 K. Springs hindered gas molecules from forming while it was hot. The density is an input. So fast a quench leaves far more dangling bonds than a real film has, and the composition may really crystallise or unmix.", "remarks": ["Some of these results are doubtful; see the notes after them."], "cells": 5, "density": {"method": "It's an input.", "g_per_cm3": 2.65}, "pressure": {"method": "The static pressure at that density, in r²SCAN+rVV10 by our DFT code.", "known_error": "It was within 1.5 GPa of VASP's in 19 films. It depends on the quench, and isn't a prediction of a deposited film's stress.", "caution": "Some of these results are doubtful; see the notes after them.", "gpa": 13.0, "notes_on_the_results": {"caution": ["At this density the quenched network is strongly compressed, so the values below aren't those of a film that is free of stress."]}}, "thermal_conductivity": {"method": "Calculated by the harmonic theory of Allen and Feldman, in r²SCAN+rVV10 without spin, by our plane-wave PAW DFT code. That relaxed each cell's atoms again at its volume, to 0.003 eV/Å, and found its force constants by perturbation theory, at 500 eV and the k-point (¼, ¼, ¼). They were interpolated to 4×4×4 wavevectors, with the long-ranged forces of the Born charges. Those forces are left out in cells 1, 2, 3 and 4, where the filled and empty levels at that k-point, which may be a defect's, lie within 0.5 eV, and the levels there are smeared by 0.05 eV. A mode's diffusivity sums its couplings to the others by the heat flux, and we gave that sum's delta function a Gaussian's standard deviation of 2.6 to 2.8 meV, which is four spacings of the lower half of the modes. The modes have Bose–Einstein statistics, and the structure is frozen at every temperature. Anharmonicity, the long free paths of sound waves, any electrons' heat and a film's interfaces are left out.", "known_error": "It failed its check, and can read far too low. For 17 films of silicon nitride, silicon and carbon at room temperature, it gave a median 0.7 of the measured value, and 0.4 to 1.0 for eight in ten. It told them apart no better than one constant does. Hydrogenated silicon came out at a third of the measured value, and a bulk diamond-like carbon at under a tenth. Three carbon films read 0.8 to 1.5 at room temperature, and 0.4 to 0.9 at 100 K.", "numerical_tests": "In tests on ten networks' cells, more k-points moved the value at 300 K by 1% or less, and the Born charges' forces by up to 3%. Twice the atoms raised silicon's by 11%. VASP's force constants, with our own sum, agreed within about 1% in one cell.", "cautions": ["Some of these results are doubtful; see the notes after them."], "at_300_k_w_per_m_k": 1.84, "its_standard_error_over_the_cells": 0.04, "by_cell_at_300_k_w_per_m_k": {"1": 1.92, "2": 1.74, "3": 1.79, "4": 1.82, "5": 1.92}, "thermal_diffusivity_at_300_k_mm2_per_s": 0.861, "by_temperature_w_per_m_k": {"100 K": 0.44, "150 K": 0.822, "200 K": 1.2, "250 K": 1.55, "300 K": 1.84, "400 K": 2.28, "500 K": 2.57, "600 K": 2.76}, "notes_on_the_results": {"cautions": ["In every cell, halving or doubling the Gaussian changes the value at 100 K by 20 to 31%."]}}, "minimum_thermal_conductivity": {"method": "Cahill and Pohl's formula, for comparison, with the speeds of sound from Voigt's averages of VASP's r²SCAN+rVV10 elastic constants. For those a learned potential proposed how the ions follow a strain.", "known_error": "For 17 films, the value at 300 K was a median 0.75 of the measured one, and 0.55 to 1.5 for eight in ten. It told them apart no better than one constant does.", "longitudinal_and_transverse_speeds_km_per_s": [13.3, 7.59], "at_300_k_w_per_m_k": 1.9, "at_high_temperature_w_per_m_k": 4.5}, "thermodynamics": {"method": "Our harmonic sums over the same r²SCAN+rVV10 modes of our DFT code, at constant volume.", "known_error": "They weren't checked against measurements. They leave out anharmonicity, expansion, the glass transition and the configurational entropy.", "heat_capacity_j_per_g_k": {"100 K": 0.113, "150 K": 0.264, "200 K": 0.442, "250 K": 0.627, "300 K": 0.808, "400 K": 1.13, "500 K": 1.38, "600 K": 1.57}, "vibrational_entropy_at_300_k_j_per_k_and_mole_of_atoms": 4.94, "zero_point_energy_mev_per_atom": 178.0}, "vibrations": {"method": "Our sums over the same harmonic r²SCAN+rVV10 modes and Allen–Feldman diffusivities of our DFT code, with the cells pooled. A participation ratio is 1 where all atoms share a mode's energy equally.", "known_error": "They weren't checked against measurements. In four cells of various glasses, VASP's wavenumbers agreed within about 5 cm⁻¹ (root mean square). So small a cell describes the lowest band poorly, and overstates a localised mode's participation ratio.", "columns": ["per cent of the modes", "their mean diffusivity in mm²/s", "per cent of the conductivity at 300 K", "their mean participation ratio at Γ", "per cent of the infrared intensity at Γ, by the Born charges of cell 5"], "by_wavenumber_per_cm": {"0 to 200": [2.1, 2.355, 16.0, 0.32, 2.4], "200 to 400": [10.4, 1.034, 30.3, 0.41, 4.2], "400 to 600": [15.3, 0.844, 27.5, 0.46, 7.7], "600 to 800": [16.7, 0.715, 17.3, 0.47, 10.2], "800 to 1000": [12.9, 0.537, 6.2, 0.38, 10.3], "1000 to 1200": [15.4, 0.29, 2.3, 0.31, 13.8], "1200 to 1400": [14.9, 0.114, 0.5, 0.22, 26.8], "1400 to 1600": [7.1, 0.042, 0.0, 0.09, 8.4], "1600 to 1800": [1.3, 0.013, 0.0, 0.04, 4.0], "2000 to 2200": [0.1, 0.0, 0.0, 0.01, 0.7], "2400 to 2600": [0.2, 0.001, 0.0, 0.01, 6.2], "2600 to 2800": [0.2, 0.0, 0.0, 0.01, 0.0], "2800 to 3000": [1.0, 0.001, 0.0, 0.01, 3.9], "3000 to 3200": [1.3, 0.002, 0.0, 0.01, 0.1], "3200 to 3400": [0.5, 0.0, 0.0, 0.01, 0.6], "3400 to 3600": [0.6, 0.0, 0.0, 0.01, 0.6]}}, "notes_on_the_results": {"remarks": ["1 of the 6 melts ended with crystallites or stacked layers, and is left out."]}, "run_times": ["r²SCAN+rVV10 relaxation, perturbation theory and Allen–Feldman sums in our DFT code, 4 runs (107 to 108 atoms): 190 to 377 s each on 16 vCPUs (AMD EPYC).", "r²SCAN+rVV10 relaxation, perturbation theory with a field and Allen–Feldman sums in our DFT code (112 atoms): 456 s on 16 vCPUs (AMD EPYC)."]}